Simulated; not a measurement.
{"material": "amorphous SiZnO₃ on 4H-SiC", "family": "amorphous insulators on GaN and silicon carbide", "design": {"channel": "4H-SiC", "host": "Si", "guest": "Zn", "share": 0.5, "nitrogen": 0}, "what": "one cell of amorphous SiZnO₃", "formula": "Zn25O75Si25", "method": "Quenched from the melt with the learned potential PET-MAD, which also gave the vibrations, and relaxed with its cell in r²SCAN (our DFT code). The gap with vibrations is from one snapshot, so its difference from the gap at rest is noisy. A gap is at Γ. It passes over one filled level for every 20 anions, and up to as many empty ones that are spread over fewer than ten atoms. The optical permittivity is from r²SCAN in VASP.", "check_against_measurements": {"summary": "Barriers for holes were compared with 18 photoemission values from three groups, mostly of simple oxides on GaN. A change of insulator within one group's values was 0.63 eV off, against 1.03 eV for predicting no change, but among the metal oxides alone it was hardly better than predicting no change. Barriers for electrons failed the same check (1.6 eV off, no better than no change), and oxynitrides, the interface's own dipole and the other properties are unchecked.", "properties": {"barrier for holes": {"bar": "missed, with an error in a change of 0.63 eV, where 0.5 was allowed and predicting no change gives 1.03", "least_change_taken_as_resolved": "0.65 eV"}}, "failed": {"barrier for electrons": "an error in a change of 1.63 eV, against a bar of 0.50 and 1.60 for predicting no change"}}, "known_limit": "Against 12 measured cases on GaN and SiC, ten of this method's conduction edges were within about 0.8 eV, as often high as low. MgO's was about 3 eV too low, and that of an oxide of Al and Ti 1.5 eV too high. So a change in the barrier for electrons between insulators was no better than predicting none.", "caveats": ["By our own rule, a cell is partly crystallised if its cations' strongest Bragg peak is over half a perfect crystal's. Glassy ones have 0.15 to 0.4 of it, and some lie between.", "The hybrid's gaps of these glasses can miss those of real films by about 2 eV either way. Silica's is 9.9 eV against a measured 8.9 (Afanas'ev and Stesmans, 2000), and MgO's barriers on GaN are 2.3 eV for holes and 0.1 for electrons, against a measured 1.2 and 2.8 (Supardan and colleagues, 2019)."], "quench_ps": 14.7, "partly_crystallised": false, "density_g_cm3": 3.259, "optical_permittivity_zz": 2.543, "gap_ev": {"r2scan": 3.345, "hse06": 4.637, "dielectric_dependent_pbe0": 6.841, "dielectric_dependent_pbe0_with_vibrations": 6.542}, "cations": {"Si": {"anions_around": 4.0, "median_bond_angstrom": 1.626}, "Zn": {"anions_around": 3.84, "median_bond_angstrom": 1.973}}, "largest_force_left_ev_angstrom": 0.043, "structure_from_learned_potential": {"lattice_angstrom": [[12.244, 0.0, 0.0], [0.0, 12.244, 0.0], [0.0, 0.0, 12.244]], "sites_fractional": [["Zn", 0.0173, 0.3621, 0.0283], ["O", 0.1484, 0.501, 0.7628], ["O", 0.1374, 0.054, 0.1603], ["O", 0.9246, 0.992, 0.1318], ["O", 0.5428, 0.8994, 0.1948], ["O", 0.5327, 0.4342, 0.6517], ["O", 0.7635, 0.1172, 0.4695], ["Zn", 0.6017, 0.7757, 0.4999], ["O", 0.3892, 0.9059, 0.3524], ["O", 0.3598, 0.3003, 0.4632], ["O", 0.271, 0.7573, 0.5956], ["O", 0.1972, 0.0063, 0.4019], ["O", 0.7569, 0.8607, 0.4719], ["O", 0.1216, 0.8919, 0.8419], ["Si", 0.8598, 0.0123, 0.7797], ["O", 0.9218, 0.8964, 0.7573], ["Zn", 0.161, 0.0918, 0.6783], ["Si", 0.0353, 0.1662, 0.8674], ["Zn", 0.2722, 0.2525, 0.9004], ["Zn", 0.0784, 0.9376, 0.477], ["O", 0.6632, 0.4491, 0.8729], ["Zn", 0.7042, 0.9905, 0.5525], ["Zn", 0.4147, 0.5778, 0.8879], ["Si", 0.6714, 0.9821, 0.9354], ["Zn", 0.9284, 0.8345, 0.1504], ["Zn", 0.6179, 0.7266, 0.9381], ["Si", 0.0469, 0.0127, 0.0807], ["O", 0.0908, 0.7004, 0.9396], ["O", 0.3926, 0.1661, 0.8929], ["Si", 0.4464, 0.4101, 0.1891], ["Si", 0.885, 0.2794, 0.2358], ["Si", 0.6705, 0.907, 0.1735], ["O", 0.484, 0.6991, 0.6219], ["O", 0.7721, 0.3305, 0.6417], ["Zn", 0.6061, 0.6054, 0.3302], ["Zn", 0.5452, 0.3591, 0.9284], ["Si", 0.3477, 0.2476, 0.3416], ["O", 0.9246, 0.985, 0.4106], ["O", 0.27, 0.8179, 0.9817], ["O", 0.7782, 0.0473, 0.683], ["Zn", 0.1633, 0.118, 0.2906], ["O", 0.9535, 0.5638, 0.3314], ["Si", 0.4578, 0.9704, 0.6343], ["O", 0.334, 0.5071, 0.6524], ["Zn", 0.8197, 0.1868, 0.6184], ["O", 0.121, 0.4958, 0.1267], ["Si", 0.7743, 0.6716, 0.1069], ["O", 0.9989, 0.3104, 0.1735], ["O", 0.4849, 0.0749, 0.7105], ["O", 0.4024, 0.8761, 0.7089], ["Zn", 0.5777, 0.5492, 0.0993], ["Si", 0.2344, 0.4644, 0.0609], ["O", 0.9856, 0.355, 0.6577], ["Si", 0.9263, 0.4523, 0.3921], ["Si", 0.1449, 0.8216, 0.9547], ["O", 0.201, 0.1837, 0.562], ["O", 0.8745, 0.4712, 0.513], ["O", 0.3583, 0.2974, 0.6777], ["O", 0.0687, 0.8821, 0.0491], ["Zn", 0.9862, 0.6966, 0.3833], ["O", 0.3852, 0.7462, 0.2058], ["O", 0.7956, 0.2386, 0.1498], ["Si", 0.8885, 0.116, 0.4284], ["Zn", 0.5573, 0.5649, 0.5776], ["O", 0.2796, 0.5672, 0.9889], ["O", 0.9197, 0.1736, 0.3142], ["O", 0.4998, 0.6487, 0.9986], ["O", 0.2214, 0.2633, 0.2993], ["Si", 0.8267, 0.8958, 0.3682], ["Si", 0.5013, 0.142, 0.8256], ["O", 0.1918, 0.3842, 0.5738], ["O", 0.733, 0.7999, 0.1269], ["O", 0.3676, 0.1169, 0.3504], ["O", 0.9066, 0.683, 0.1176], ["O", 0.6389, 0.8652, 0.8946], ["Zn", 0.8022, 0.5109, 0.8925], ["O", 0.0868, 0.7756, 0.4722], ["O", 0.3667, 0.009, 0.5424], ["Si", 0.2014, 0.4977, 0.6418], ["O", 0.5655, 0.2559, 0.8054], ["Zn", 0.8101, 0.0946, 0.1191], ["O", 0.7463, 0.9525, 0.2742], ["O", 0.9929, 0.2862, 0.8928], ["Zn", 0.0069, 0.4301, 0.8064], ["O", 0.9543, 0.1067, 0.7793], ["O", 0.7023, 0.597, 0.1877], ["O", 0.4387, 0.3003, 0.2634], ["Zn", 0.0569, 0.2899, 0.5308], ["O", 0.8633, 0.5047, 0.7374], ["Zn", 0.1158, 0.3844, 0.2577], ["O", 0.0721, 0.7517, 0.6854], ["O", 0.3192, 0.4368, 0.159], ["Si", 0.8721, 0.4212, 0.6364], ["O", 0.3375, 0.6812, 0.7895], ["O", 0.6876, 0.9968, 0.0729], ["Si", 0.461, 0.8233, 0.2752], ["O", 0.5649, 0.9245, 0.5707], ["O", 0.0403, 0.3814, 0.4002], ["O", 0.0942, 0.9585, 0.6374], ["O", 0.6512, 0.6222, 0.4778], ["O", 0.7443, 0.6407, 0.9814], ["O", 0.5469, 0.7582, 0.3501], ["O", 0.516, 0.3979, 0.0759], ["O", 0.9024, 0.8067, 0.308], ["Si", 0.1463, 0.7205, 0.5785], ["Si", 0.3768, 0.748, 0.6803], ["O", 0.0351, 0.0909, 0.9758], ["Zn", 0.0173, 0.5989, 0.0415], ["Si", 0.2834, 0.285, 0.5691], ["O", 0.5054, 0.5112, 0.2484], ["Si", 0.4155, 0.4153, 0.7083], ["O", 0.9608, 0.1625, 0.5284], ["O", 0.1455, 0.5891, 0.5644], ["O", 0.8444, 0.3775, 0.3158], ["Zn", 0.3592, 0.724, 0.0605], ["O", 0.1569, 0.1692, 0.8128], ["O", 0.7961, 0.0142, 0.8962], ["Zn", 0.1984, 0.6223, 0.8541], ["Zn", 0.657, 0.37, 0.7386], ["Si", 0.3317, 0.0051, 0.4145], ["O", 0.9515, 0.4888, 0.9513], ["O", 0.4162, 0.4297, 0.8394], ["Si", 0.0508, 0.874, 0.7324], ["O", 0.201, 0.3583, 0.9875], ["O", 0.5836, 0.0716, 0.9036]]}, "structure_after_r2scan": {"lattice_angstrom": [[11.942, 0.119, 0.079], [0.119, 12.497, 0.034], [0.079, 0.034, 12.076]], "sites_fractional": [["Zn", 0.0187, 0.3614, 0.0249], ["O", 0.1477, 0.5045, 0.7585], ["O", 0.1385, 0.0618, 0.1494], ["O", 0.9232, 0.9919, 0.1343], ["O", 0.5315, 0.8989, 0.197], ["O", 0.54, 0.4364, 0.6537], ["O", 0.7571, 0.1168, 0.4685], ["Zn", 0.6038, 0.7749, 0.5021], ["O", 0.3854, 0.9058, 0.3663], ["O", 0.3686, 0.299, 0.4627], ["O", 0.278, 0.756, 0.592], ["O", 0.191, 0.0161, 0.3991], ["O", 0.7571, 0.8601, 0.4788], ["O", 0.1314, 0.89, 0.8392], ["Si", 0.8566, 0.0142, 0.7795], ["O", 0.9253, 0.9023, 0.7593], ["Zn", 0.1776, 0.086, 0.6681], ["Si", 0.0312, 0.1654, 0.8598], ["Zn", 0.2617, 0.2554, 0.8942], ["Zn", 0.0758, 0.936, 0.4719], ["O", 0.6617, 0.4455, 0.8837], ["Zn", 0.6963, 0.9933, 0.5504], ["Zn", 0.4203, 0.5777, 0.89], ["Si", 0.6687, 0.981, 0.9389], ["Zn", 0.9359, 0.8359, 0.1501], ["Zn", 0.6142, 0.7328, 0.9434], ["Si", 0.0454, 0.0142, 0.0753], ["O", 0.0925, 0.7043, 0.9402], ["O", 0.3893, 0.1743, 0.8996], ["Si", 0.4526, 0.4065, 0.1926], ["Si", 0.8853, 0.2772, 0.2313], ["Si", 0.6632, 0.9045, 0.1774], ["O", 0.4961, 0.7025, 0.6282], ["O", 0.773, 0.3233, 0.6451], ["Zn", 0.6057, 0.605, 0.3291], ["Zn", 0.5417, 0.3498, 0.9307], ["Si", 0.3546, 0.243, 0.3426], ["O", 0.922, 0.9852, 0.4082], ["O", 0.2779, 0.8138, 0.9846], ["O", 0.769, 0.0443, 0.684], ["Zn", 0.1582, 0.1234, 0.2822], ["O", 0.9473, 0.5636, 0.3326], ["Si", 0.4491, 0.9715, 0.6397], ["O", 0.3383, 0.5123, 0.648], ["Zn", 0.8194, 0.1815, 0.6231], ["O", 0.1212, 0.4967, 0.1319], ["Si", 0.7757, 0.6746, 0.1074], ["O", 0.0042, 0.3046, 0.17], ["O", 0.4743, 0.0747, 0.7155], ["O", 0.3989, 0.8751, 0.7145], ["Zn", 0.5907, 0.5381, 0.093], ["Si", 0.2356, 0.4643, 0.0615], ["O", 0.9897, 0.3547, 0.6545], ["Si", 0.9216, 0.4505, 0.3878], ["Si", 0.151, 0.8209, 0.9542], ["O", 0.201, 0.1952, 0.5623], ["O", 0.8648, 0.4629, 0.5098], ["O", 0.3581, 0.3058, 0.68], ["O", 0.072, 0.8852, 0.0478], ["Zn", 0.9872, 0.692, 0.3832], ["O", 0.3706, 0.7509, 0.2174], ["O", 0.7945, 0.237, 0.1453], ["Si", 0.8852, 0.1146, 0.4265], ["Zn", 0.5673, 0.5658, 0.5811], ["O", 0.2803, 0.5666, 0.9909], ["O", 0.9195, 0.1732, 0.3118], ["O", 0.5026, 0.6457, 0.004], ["O", 0.2257, 0.2598, 0.2997], ["Si", 0.8257, 0.8943, 0.3709], ["Si", 0.498, 0.1428, 0.8288], ["O", 0.1955, 0.3936, 0.5646], ["O", 0.7245, 0.7973, 0.1294], ["O", 0.3762, 0.1149, 0.3572], ["O", 0.9102, 0.6886, 0.1171], ["O", 0.6402, 0.8664, 0.8963], ["Zn", 0.8014, 0.5123, 0.8943], ["O", 0.0894, 0.7777, 0.4659], ["O", 0.3481, 0.0117, 0.554], ["Si", 0.2029, 0.5029, 0.6351], ["O", 0.5684, 0.2507, 0.8061], ["Zn", 0.8046, 0.0938, 0.1198], ["O", 0.7393, 0.9479, 0.2787], ["O", 0.9932, 0.285, 0.8891], ["Zn", 0.0083, 0.4286, 0.8037], ["O", 0.9446, 0.1133, 0.7716], ["O", 0.7069, 0.5952, 0.1874], ["O", 0.4471, 0.2946, 0.2619], ["Zn", 0.0569, 0.2856, 0.5256], ["O", 0.8569, 0.4989, 0.7351], ["Zn", 0.1205, 0.3819, 0.2559], ["O", 0.0736, 0.7563, 0.6824], ["O", 0.3221, 0.4303, 0.1584], ["Si", 0.8699, 0.4151, 0.6348], ["O", 0.3398, 0.6803, 0.7906], ["O", 0.6832, 0.9939, 0.0774], ["Si", 0.4532, 0.8239, 0.2825], ["O", 0.5553, 0.9289, 0.5674], ["O", 0.039, 0.3803, 0.3969], ["O", 0.1, 0.9591, 0.6335], ["O", 0.658, 0.6231, 0.4758], ["O", 0.7466, 0.6443, 0.9799], ["O", 0.5465, 0.7577, 0.3509], ["O", 0.5263, 0.3942, 0.0787], ["O", 0.9052, 0.8071, 0.3096], ["Si", 0.1501, 0.7236, 0.5737], ["Si", 0.3812, 0.7491, 0.6828], ["O", 0.0247, 0.0861, 0.9662], ["Zn", 0.0202, 0.5986, 0.0414], ["Si", 0.2855, 0.293, 0.5682], ["O", 0.5069, 0.5069, 0.2519], ["Si", 0.4177, 0.4204, 0.7083], ["O", 0.9597, 0.1598, 0.5258], ["O", 0.1464, 0.5952, 0.5587], ["O", 0.8426, 0.3775, 0.3076], ["Zn", 0.3611, 0.7174, 0.0697], ["O", 0.157, 0.164, 0.8058], ["O", 0.7953, 0.0151, 0.9001], ["Zn", 0.1978, 0.6211, 0.8518], ["Zn", 0.6608, 0.3689, 0.7473], ["Si", 0.3268, 0.0093, 0.4198], ["O", 0.9553, 0.4896, 0.9509], ["O", 0.4167, 0.433, 0.841], ["Si", 0.0566, 0.8769, 0.7305], ["O", 0.1979, 0.3638, 0.985], ["O", 0.5781, 0.0694, 0.9074]]}, "run_times": ["r²SCAN and HSE06 on the channel's crystal in our DFT code (8 atoms): 8 s on 16 vCPUs (Intel Xeon).", "melt, quench and vibrations of the glass with PET-MAD, 6 runs (125 atoms): 3,108 to 3,259 s each on 4 vCPUs (AMD EPYC).", "r²SCAN relaxation of the glass in our DFT code, 6 runs (125 atoms): 172 to 608 s each on 16 vCPUs (AMD EPYC, Intel Xeon).", "levels of the glass in our DFT code, once with HSE06 and twice with dielectric-dependent PBE0, 6 runs (125 atoms): 510 to 662 s each on 16 vCPUs (AMD EPYC, Intel Xeon).", "melt and quench of the insulator on the channel with PET-MAD, 10 runs (295 atoms): 763 to 2,133 s each on 16 vCPUs (AMD EPYC, Intel Xeon).", "r²SCAN relaxation of the stack in our DFT code, 10 runs (391 atoms): 216 to 434 s each on 16 vCPUs (Intel Xeon)."]}